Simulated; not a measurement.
{"step": "SiClOCH(CH2N(CH3)2)(CH3)* → dmap* + SiCl*", "abbreviations": {"dmap": "1-dimethylamino-2-propoxide, C5H12NO"}, "face": "NiSi(111)", "about": "Part of a network of reactions for the thermal atomic layer deposition of NiSi on itself. The slab was cut from the crystal at rev-vdW-DF2's lattice (a = 5.156, b = 3.364, c = 5.600 Å), and is 8.2 Å thick, with its lowest 57% of atoms held and Ni and Si outermost. In rev-vdW-DF2 it had the lowest surface energy, by only 1 to 3%, of 39 endings of 9 low-index faces that aren't polar, each in its smallest cell, at chemical potentials midway between those of the film's equilibria with its two neighbouring solids. In rev-vdW-DF2's tests of this slab with Cl, CO and an adatom, a finer k-mesh than the energies' moved an energy of adsorption by up to 0.01 eV (0.8%), a wider cell (where the site was the same) by 0.009 eV (0.7%), and more held layers by 0.03 eV (2.3%), where the percentages are of those energies' mean size.", "method": "Plane-wave PAW DFT in our DFT code. rev-vdW-DF2 made the structures and vibrations, from starts that learned potentials proposed, and r²SCAN+rVV10, optB88-vdW and RPBE are single points on those structures. optB88-vdW is close kin to rev-vdW-DF2, so their agreement shows little, and RPBE has no dispersion, so it binds large fragments too weakly. A star marks what is adsorbed. Each fragment is alone in its cell on a clean face, where a film that grows is crowded and rough. Energies are electronic, with no zero-point energy unless they say so. The slab is Ni42Si48, with its lowest 51 atoms held, in a cell of 1.16 nm² by 25 Å, with a dipole correction. Its k-mesh is 2×2 shifted for structures and 3×3 shifted for energies, which are extrapolated from a Gaussian smearing of 0.2 eV. Each energy had a search for lower electronic states. rev-vdW-DF2's also tested for a magnet, and the other methods have spin only where it found one. Wavenumbers are with the slab held still, so by the reduced mass the stretch of a bond to one of its atoms is too low, by up to about half where that atom is much the lighter. Reactants and products are each at their lowest found, and apart, from runs that aren't among those timed here. Atoms count as bonded within 1.22 times the sum of their covalent radii plus 0.1 Å, and hollows of different stacking aren't told apart.", "search": "The learned potential PET-MAD began 18 scans and 40 guesses with the bonds half made, and refined the lowest, which it also tried at 24 other places. Another learned potential climbed from 32 copies of the lowest tops. DFT tried 4 of the lowest paths, and a lower one may exist. Moves between sites and conformers are taken to be faster than the step. One calculator jumped between all these structures, which is the likely cause of any warning on its trajectory's energy.", "known_errors": ["Against 15 barriers of small molecules on Ru, Rh, Ir and NiAl, derived from measurements (three are those of functionals that match molecular beams, one of them RPBE), the mean absolute error was 0.41 eV (46% of the mean size) in rev-vdW-DF2, 0.50 (55%) in r²SCAN+rVV10, 0.35 (39%) in optB88-vdW and 0.16 (18%) in RPBE. On average rev-vdW-DF2 put the 7 from the gas 0.56 eV (77%) too low, the 5 splittings on the surface 0.29 eV (31%) too low and the 3 recombinations 0.28 eV (22%) too high. In rev-vdW-DF2, 29 differences between them of over 0.2 eV (0.87 on average) were 58% off, and 86% had the right sign. So rev-vdW-DF2 missed our pass mark (0.2 eV and 25%, with differences under 50% off and 85% right in sign). RPBE met it. Trends between faces are barely tested. No measured case had a halogen, a precursor or a large ligand, or was on Mo or a silicide.", "A random 162 steps were searched again on PET-MAD alone, about three times as hard and from another seed. In rev-vdW-DF2 its top was over 0.1 eV lower (about 14% of a typical barrier) in 24, and that much higher in 11. Only 10 of the lower ones were converged saddles that lead to the products, and those were at most 0.5 eV lower.", "As a test of the program alone, VASP made r²SCAN+rVV10 single points on the same structures for 1099 steps of smaller fragments without spin. Its barriers differed from our DFT code's by a mean 0.004 eV (0.6% of their mean size), and by at most 0.03."], "outcome": "The top is a saddle that was converged on DFT's forces, with a negative curvature along its mode. DFT relaxations from its two sides gave the structures before and after it. Those could stop at 0.05 eV/Å, so either may be a shelf and no true minimum.", "top_above_the_reactants_eV": {"rev-vdW-DF2": 0.24, "r²SCAN+rVV10": 0.22, "optB88-vdW": 0.33, "RPBE": 0.39, "range": "0.17 eV, 58% of their mean size (0.11 eV without RPBE)"}, "reaction_energy_eV": {"rev-vdW-DF2": -0.53, "r²SCAN+rVV10": -0.65, "optB88-vdW": -0.45, "RPBE": -0.61, "range": "0.20 eV, 36% of their mean size (0.20 eV without RPBE)", "signs": "agree"}, "rates": {"about": "By transition-state theory, at kT/h over the highest in free energy of the top and the two sides, with no tunnelling, diffusion or count of equivalent paths. Where two fragments meet, a constant is per site, and is to be multiplied by both coverages. The adsorbate's atoms vibrate harmonically on a rigid slab, with imaginary modes and those under 50 cm⁻¹ raised to that, which understates the entropy of what is loosely bound.", "°C": [200, 300, 400], "forward": {"rev-vdW-DF2_zero_point_change_to_the_top_eV": -0.03, "rev-vdW-DF2_prefactor_over_the_top_at_300_°C_per_s": "2.7e+12", "log10_rate_constant_per_s": {"rev-vdW-DF2": [10.2, 10.6, 10.9], "r²SCAN+rVV10": [10.3, 10.7, 11.0], "optB88-vdW": [9.2, 9.8, 10.2], "RPBE": [8.6, 9.3, 9.8], "range": [1.7, 1.4, 1.2], "range_without_RPBE": [1.1, 0.9, 0.8]}}, "backward": {"rev-vdW-DF2_zero_point_change_to_the_top_eV": -0.01, "rev-vdW-DF2_prefactor_over_the_top_at_300_°C_per_s": "1.8e+12", "log10_rate_constant_per_s": {"rev-vdW-DF2": [4.2, 5.6, 6.6], "r²SCAN+rVV10": [3.0, 4.7, 5.8], "optB88-vdW": [4.0, 5.5, 6.5], "RPBE": [1.8, 3.6, 4.9], "range": [2.4, 2.0, 1.7], "range_without_RPBE": [1.2, 0.9, 0.8]}}}, "in_rev-vdW-DF2": {"apart": {"SiClOCH(CH2N(CH3)2)(CH3)*": "N to 1 Si; Si to 2 Si", "dmap*": "O to 1 Si; N to 1 Si", "SiCl*": "Si to 2 Ni and 3 Si"}, "along_the_path": {"before": {"eV_against_the_top_on_the_structures_mesh": 0.0, "parting_O19–Si20_Å": 2.06, "bonded": "N to 1 Si; O to 1 Si; Si to 2 Ni and 3 Si"}, "top": {"eV_against_the_top_on_the_structures_mesh": 0.0, "parting_O19–Si20_Å": 2.11, "bonded": "N to 1 Si; O to 1 Si; Si to 2 Ni and 3 Si"}, "after": {"eV_against_the_top_on_the_structures_mesh": -0.06, "parting_O19–Si20_Å": 2.74, "bonded": "N to 1 Si; O to 1 Si; Si to 2 Ni and 3 Si"}}, "at_the_top": {"bonds_to_the_slab_Å": {"N10–Si(s)": [2.24], "O19–Si(s)": [1.74], "Si20–Si(s)": [2.35, 2.38, 2.75], "Si20–Ni(s)": [2.46, 2.51]}, "own_bonds_Å": {"C1–C5": 1.52, "C5–C7": 1.53, "C7–N10": 1.5, "N10–C11": 1.48, "N10–C15": 1.48, "C5–O19": 1.46, "O19–Si20": 2.11, "Si20–Cl21": 2.15}, "bader_charge_e": -0.71, "bader_charges_e": {"C1": 0.03, "C5": 0.43, "C7": 0.28, "N10": -1.02, "C11": 0.28, "C15": 0.28, "O19": -1.37, "Si20": 0.83, "Cl21": -0.74}, "work_function_eV": {"clean": 4.92, "with_it": 3.75}, "d_band_centre_of_the_bonded_atoms_when_clean_eV": -2.1, "largest_move_of_a_slab_atom_Å": 0.26, "wavenumbers_cm-1": "24 68 74 88 122 136 147 157 167 206 220 232 256 263 298 318 334 341 409 435 440 474 502 609 804 832 894 901 972 996 1030 1071 1081 1109 1143 1163 1211 1265 1282 1328 1357 1366 1384 1405 1416 1423 1428 1433 1442 1448 1450 2891 2909 2910 2915 2952 2985 2992 3002 3021 3025 3035 3036", "structure_Å": "C1 0.00 0.00 3.80; H2 0.86 0.62 3.51; H3 0.31 -0.69 4.60; H4 -0.79 0.66 4.19; C5 -0.49 -0.79 2.59; H6 0.31 -1.46 2.24; C7 -1.76 -1.60 2.89; H8 -1.82 -1.77 3.98; H9 -2.64 -1.01 2.60; N10 -1.85 -2.93 2.23; C11 -0.81 -3.84 2.77; H12 0.19 -3.48 2.49; H13 -0.94 -4.84 2.35; H14 -0.89 -3.89 3.87; C15 -3.18 -3.51 2.55; H16 -3.97 -2.85 2.15; H17 -3.27 -4.50 2.09; H18 -3.30 -3.60 3.65; O19 -0.70 0.15 1.49; Si20 -2.44 0.97 0.62; Cl21 -2.81 1.86 2.53; Si(s) -1.68 -2.81 0.00; Si(s) 0.04 0.00 -0.07; Ni(s) -1.00 1.75 -1.23; Si(s) -3.08 2.80 -0.76; Si(s) -3.35 -1.01 -0.23; Ni(s) -4.78 1.04 -0.27"}}, "doubts": ["Some of these results are doubtful; see the notes after them."], "notes_on_the_results": {"doubts": ["On a rigid slab the saddle has no imaginary mode, so its lowest one is left out of the rates."]}, "run_times": ["a search for a fragment's poses with the learned potential PET-MAD (111 atoms): 900 s on 16 vCPUs (AMD EPYC).", "a search for a step's saddles with the learned potential PET-MAD (111 atoms): 1,075 s on 16 vCPUs (AMD EPYC).", "rev-vdW-DF2 search for a saddle and its ends in our DFT code, with the learned potential PET-MAD choosing the steps, 2 runs (111 atoms): 388 to 967 s each on 16 vCPUs (AMD EPYC).", "rev-vdW-DF2 relaxation of a slab in our DFT code (90 atoms): 40 s on 16 vCPUs (AMD EPYC).", "rev-vdW-DF2 single point on a slab in our DFT code, with a search for lower electronic states, 3 runs (90 to 111 atoms): 27 to 315 s each on 16 vCPUs (AMD EPYC).", "r²SCAN+rVV10 single point on a slab in our DFT code, with a search for lower electronic states, 2 runs (90 to 111 atoms): 126 to 141 s each on 16 vCPUs (AMD EPYC).", "optB88-vdW single point on a slab in our DFT code, with a search for lower electronic states, 2 runs (90 to 111 atoms): 44 to 84 s each on 16 vCPUs (AMD EPYC).", "RPBE single point on a slab in our DFT code, with a search for lower electronic states, 2 runs (90 to 111 atoms): 29 to 73 s each on 16 vCPUs (AMD EPYC, Intel Xeon).", "searches for saddles and their ends with a learned potential, and not DFT (111 atoms): 21 s on one shared H100.", "rev-vdW-DF2 force constants of an adsorbate by finite differences in our DFT code, 4 runs (111 atoms): 771 to 996 s each on 16 vCPUs (AMD EPYC, Intel Xeon)."]}